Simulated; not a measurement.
{"formula": "Ni3Cu", "space_group": "P4/mmm", "property": "Raman spectrum", "method": {"name": "harmonic modes at Γ, from force constants by displacements in r²SCAN", "program": "The DFT code, with our own scripts for the modes and their symmetries", "known_error": "In our tests on 8 metals, half of 23 measured Raman lines were met within 2.1%, but three were 13 to 15% off."}, "notes": ["The lines' areas aren't calculated.", "Scattering by magnons is left out.", "The k-points can move a metal's low modes far: in our tests a denser mesh raised one by half in one metal, and made a large imaginary one real in another.", "The remaining notes are on the crystal's structure and ground state.", "r²SCAN can give a metal moments that are too large, or that the real one lacks, and can choose the wrong order."], "caution": "Some of these results are doubtful; see the notes after them.", "values": {"lines_allowed_by_symmetry": 2, "strongest_line_cm-1": null, "strongest_line_percent_of_area": null, "strongest_line_efficiency_1e-9_per_cm_per_sr": null, "total_efficiency_1e-9_per_cm_per_sr": null, "lines": [{"frequency_cm-1": 155, "symmetry": "Eg", "kinetic_energy_and_motion": "Ni 100%"}, {"frequency_cm-1": 224, "symmetry": "A1g", "kinetic_energy_and_motion": "Ni 100%"}], "optical_modes_by_where_symmetry_allows_them": {"Raman": "A1g + Eg", "infrared": "2A2u + 2Eu"}}, "structure": {"cell": {"a": 2.475, "c": 7.004}, "sites": [["Ni", "1a", 0, 0, 0], ["Ni", "2h", 0.5, 0.5, 0.2427], ["Cu", "1b", 0, 0, 0.5]], "relaxed_in": "r²SCAN", "starting_structure": "a calculated one from the Alexandria database"}, "ground_state": {"method": "r²SCAN", "program": "dft", "energy_above_hull_meV_per_atom": 32, "magnetic_order": "antiferromagnetic", "kind_of_order_is_decided_in_this_method": false}, "notes_on_the_results": {"notes": ["In r²SCAN the crystal has no gap, so any laser would be in resonance.", "A separate calculation of its harmonic spectrum, by frozen waves, found no imaginary mode at its own wavevectors.", "The remaining notes are on the crystal's structure and ground state.", "Another structure of this formula, one from Alexandria in space group R-3m, lies 6 meV per atom below the crystal.", "The magnetic order is undecided, since the lowest states are too close to rank with confidence."]}, "run_times": {"this_property": ["r²SCAN finite-difference Γ-point phonons with their ground state (8 atoms, 1,024 k-points, spin-polarised): 7.3 min on 16 vCPUs (AMD EPYC)."]}}